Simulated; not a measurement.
{"formula": "Ni3Al2Si", "space_group": "Cmmm", "property": "orbital make-up of the electronic states", "method": {"name": "r²SCAN, with Löwdin's projections of the states", "program": "our DFT code", "known_error": "In our tests on 61 crystals, our DFT code and VASP agreed within 0.05 eV on a centre and 1 point on a share nine times in ten, but another choice of orbitals often changes a share by 10 to 60% of itself, and typically moves a centre by 0.1 eV, or by 0.3 for an early metal's d and 0.7 for a metal's p."}, "notes": ["Our DFT code projects the states on free atoms' orbitals, made orthogonal by Löwdin's method, and our own script averages over energy, so counts and shares are approximate.", "A shell's centre is the mean energy of the middle 80% of its filled states, over all its element's atoms, and its marks are the means around their 10% and 90% points. Its count includes its share of the bonds, so a formally empty shell has one too.", "Energies are from the Fermi level, and states are counted down to −12 eV, or −17 for Al 3p and Si 3p. A shell may have gaps between its marks, so its centre is a mean and needn't be a level. Weight in a distant band can pull a mark far out, and the centre too.", "Densities of states are of both spins, and are converged to about 5%, except beside narrow peaks and in dips. Those at the Fermi level are averaged over about 0.1 eV, so beside a steep edge they take in its tail.", "The rest of the states lies in shells that aren't named, such as most elements' outer s, or in no orbital, as between the atoms. Most metals' empty p shells aren't projected on, so their neighbours' counts and shares take in part of that weight."], "values": {"filled_shells": {"Ni 3d": {"electrons_per_atom": 8.9, "centre_eV": -2.56, "lower_mark_eV": -4.4, "upper_mark_eV": -1.2}, "Al 3p": {"electrons_per_atom": 2.4, "centre_eV": -4.94, "lower_mark_eV": -9.7, "upper_mark_eV": -1.2}, "Si 3p": {"electrons_per_atom": 3.0, "centre_eV": -5.27, "lower_mark_eV": -8.7, "upper_mark_eV": -1.5}}, "states_at_the_fermi_level_per_eV_per_atom": 0.35, "mean_states_per_eV_per_atom_in_ranges_from_the_fermi_level": {"−1.5 to 0 eV": 0.56, "−0.3 to 0 eV": 0.36, "0 to 0.3 eV": 0.3, "0 to 1.5 eV": 0.27}, "shares_at_the_fermi_level_percent": {"Ni 3d": 60, "Al 3p": 17, "Si 3p": 13, "the rest": 10}, "states_at_the_fermi_level_per_eV_per_atom_of_its_element": {"Ni 3d": 0.42, "Al 3p": 0.18, "Si 3p": 0.29}}, "structure": {"cell": {"a": 3.251, "b": 11.576, "c": 3.66}, "sites": [["Ni", "2a", 0, 0, 0], ["Ni", "4j", 0, 0.1605, 0.5], ["Al", "4i", 0, 0.3379, 0], ["Si", "2c", 0.5, 0, 0.5]], "relaxed_in": "r²SCAN", "starting_structure": "a calculated one from the Alexandria database"}, "ground_state": {"method": "r²SCAN", "program": "our DFT code", "energy_above_hull_meV_per_atom": 89, "magnetic_order": "none"}, "notes_on_the_results": {"notes": ["Within 1.5 eV of the Fermi level the density of states, per eV and atom and averaged over about 0.1 eV, is highest (1.13) at the lower end of that range. Within 1.5 eV of the Fermi level it is lowest (0.19) at +0.75 eV."]}, "run_times": {"this_property": ["Our DFT code, r²SCAN single point with density of states (6 atoms, 1,210 k-points, 7,938-point k-mesh for the density of states): 23 s on 16 vCPUs (Intel Xeon)."]}}